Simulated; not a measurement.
{"material": "amorphous SiO₂/largely crystalline HfO₂ with an oxide layer of Tb, at 10.9×10¹⁴ cations/cm²", "family": "thinner and thicker dipole layers between amorphous silica and largely crystalline hafnia", "design": {"dopant": "Tb", "codopant": null, "share": 50, "cations": 12}, "added_cations_1e14_per_cm2": {"Tb": 10.88}, "method": "Learned potentials made this structure. NEP89 quenched the two films, and PET-MAD relaxed them, and then, with every mass set to 25 u, melted the middle of the stack at 5000 K, held it at 3200 K for 4.5 ps, cooled it to 1400 K in 9 ps and then to 100 K, and relaxed it. r²SCAN in our DFT code at 500 eV (PAW, Γ point, dipole correction) then relaxed it for up to 12 steps, towards 0.12 eV/Å. Atoms tagged 0 stayed where the potentials put them, and those tagged 2 moved as one body. The undoped stacks' and crystalline oxides' values were calculated beforehand in our DFT code, with the same PAW files. A threshold shift is the vacuum step of a blank, which is the same stack with a layer of HfO₂, less this stack's. The learned potential is poor for open 4f shells, so it melted Y in place of Tb, and only the DFT relaxation tells the two apart. There Tb is trivalent, with its 4f electrons held in the core, so their levels are left out of the gap. The blank's layer has as many cations as this one. What HSE06 adds to the blank is taken from a blank with eight. No cell was tested for whether bonds still join the silica to the hafnia.", "check_against_measurements": "At this dose the method failed its check. With La, Al and Y, mean shifts from the blank were 0.37 V off, where predicting no shift gives 0.29, though the three came out in the measured order. From the stack with no layer, which wasn't the check's zero, they were 0.20 V off. The measured values were interpolated or scaled from other doses, and the other elements and quantities are unchecked at this one. No measured shift was compared for Tb.", "limits": "There is no silicon channel, gate metal or fixed charge, and the layer was put at the interface by hand. The potentials have no explicit long-range electrostatics. PET-MAD's energies favour large dipoles more than r²SCAN's do, so it probably exaggerates differences between layers. The slab's free faces can set its gap. The melt's height is fixed by an assumed volume for each oxide, which the added thickness mostly repeats.", "note": "This is one small glass. Its step scatters from glass to glass by 0.6 to 1.2 V, depending on the layer, so only the mean of many is a prediction. A state's shares are as our DFT code divides it among the atoms, and another division would give other shares.", "caution": "Some of these results are doubtful; see the notes after them.", "zero_of_the_shifts": "The blank only adds HfO₂ to HfO₂, which should shift nothing, yet its vacuum step lies 0.41 ± 0.05 V from that of the stack with no layer, for an unknown cause. So the zero of these shifts is unsure by about that much, and those from the blank were mostly more negative than the measured ones.", "threshold_shift_of_all_cells_V": {"mean": -0.633, "standard_error": 0.089, "cells": 128, "mean_from_the_stack_with_no_layer": -0.223}, "r2SCAN": {"vacuum_step_hafnia_less_silica_eV": 0.748, "slab_gap_eV": 3.424, "highest_filled_state_shares": {"Si": 0.0, "O": 0.94, "Hf": 0.03, "Tb": 0.03}, "lowest_empty_state_shares": {"Si": 0.19, "O": 0.7, "Hf": 0.02, "Tb": 0.09}, "threshold_shift_V": -2.546, "largest_force_left_eV_per_angstrom": 0.089, "dopants": {"Tb": {"effective_coordination_number": 5.32, "oxygen_bond_angstrom": 2.283, "share_of_its_oxygens_on_Si": 0.5, "share_of_its_oxygens_on_Hf": 0.6}}, "Si_O_Si_bridges": 37, "oxygens_on_one_Si": 22, "O_O_bonds": 0}, "structure_from_the_learned_potentials": {"cell_angstrom": [10.5, 10.5, 31.0], "elements": "Si O Si O O O O Si Si Si O Si Si O O O O O Si O O O Si Si O O Si O O Si Si O Si O O O O O Si O O Si O O O O O Si Si O O O O Si Si O O O O O O Si Si O O O O Si O Si O O O Hf Hf O Hf Hf O Hf Hf O O O O O O O O O Hf Hf Hf O O O O O O O Hf Hf Hf Hf O O O O Hf O O O Hf O O Hf O O O O O Hf O O O O O Hf O O O O Hf O Hf Hf Hf Hf O O O O O Hf Tb O O O Tb O Tb O O Tb O O O Tb Tb O O Tb O O Tb O O O O Tb O Tb Tb Tb", "tags": "111110010000110110011101010101100001001110000101001011000001110010111011222111211211211111222111121211121212111112122212112122121112111112111221111111111111111111111111111111", "positions_angstrom": [[6.48, 6.937, 9.878], [0.53, 5.598, 11.118], [0.254, 4.091, 10.538], [0.764, 9.994, 12.174], [7.032, 0.77, 9.654], [4.228, 0.771, 6.224], [3.615, 0.023, 8.578], [0.759, 6.86, 10.129], [8.544, 1.323, 6.34], [1.654, 8.799, 6.844], [7.317, 7.693, 6.321], [6.32, 3.353, 6.376], [7.905, 4.384, 10.969], [6.811, 3.403, 10.324], [10.498, 6.438, 8.765], [7.185, 5.907, 10.987], [9.213, 4.11, 10.019], [3.289, 8.769, 6.675], [4.272, 9.977, 7.193], [5.859, 7.689, 13.931], [8.475, 4.061, 15.329], [4.096, 8.085, 15.709], [1.027, 1.058, 6.055], [6.143, 2.218, 9.458], [3.034, 5.487, 8.241], [4.831, 1.788, 10.317], [7.544, 6.204, 6.963], [10.482, 8.149, 10.571], [8.376, 9.32, 8.204], [2.179, 4.694, 14.627], [6.626, 0.708, 14.281], [3.107, 3.1, 7.35], [0.102, 6.146, 7.185], [7.594, 2.522, 5.791], [7.888, 10.376, 5.924], [9.034, 8.628, 12.624], [9.104, 5.886, 6.656], [1.35, 9.315, 8.385], [2.258, 10.471, 11.803], [9.382, 10.449, 10.443], [8.312, 4.326, 12.509], [2.081, 4.222, 7.885], [1.308, 1.248, 7.66], [0.946, 4.78, 6.878], [2.177, 1.953, 5.277], [0.63, 3.07, 11.709], [8.712, 1.345, 7.984], [5.657, 8.441, 15.407], [7.343, 9.203, 6.924], [6.665, 4.953, 6.383], [7.055, 0.081, 12.853], [1.139, 9.95, 5.797], [5.898, 10.029, 15.167], [3.506, 6.007, 9.714], [8.544, 0.18, 9.108], [5.803, 9.532, 7.316], [6.145, 2.661, 7.854], [0.892, 7.412, 6.535], [7.179, 6.339, 8.542], [7.692, 1.44, 15.291], [1.343, 3.734, 9.307], [9.947, 9.31, 11.526], [2.012, 0.276, 8.772], [4.918, 3.121, 5.539], [2.36, 7.119, 10.115], [10.025, 1.533, 5.695], [2.001, 0.747, 10.328], [8.716, 5.483, 16.098], [4.897, 6.802, 9.615], [3.613, 2.255, 6.05], [6.683, 8.371, 10.569], [10.149, 5.864, 16.752], [2.01, 9.729, 23.874], [9.016, 8.057, 25.005], [0.277, 5.621, 23.396], [3.781, 8.81, 21.629], [8.973, 2.721, 22.787], [1.772, 9.708, 18.473], [9.026, 4.631, 23.902], [7.455, 3.023, 16.953], [5.443, 7.764, 21.156], [7.267, 6.812, 25.132], [3.184, 0.981, 18.778], [7.244, 1.243, 22.569], [5.514, 1.665, 24.579], [0.181, 0.585, 18.91], [8.546, 9.607, 20.634], [3.616, 8.992, 18.953], [3.158, 4.388, 15.916], [0.284, 6.377, 21.413], [3.757, 0.33, 24.412], [7.258, 0.329, 24.423], [5.514, 8.066, 24.998], [5.899, 9.75, 20.451], [3.774, 3.754, 22.264], [1.795, 9.004, 14.323], [9.415, 4.662, 19.631], [3.769, 9.252, 25.715], [9.077, 1.8, 20.792], [9.017, 1.661, 24.595], [10.376, 0.042, 20.872], [1.655, 0.431, 14.798], [3.999, 0.18, 20.539], [3.777, 5.624, 23.395], [4.12, 6.109, 21.457], [2.016, 1.665, 24.577], [7.308, 6.558, 21.491], [2.005, 7.158, 23.198], [7.602, 8.556, 18.246], [3.701, 1.146, 22.524], [1.958, 2.889, 20.734], [7.118, 2.804, 18.929], [1.98, 2.738, 22.762], [5.527, 4.638, 23.892], [2.398, 6.562, 19.786], [0.256, 0.327, 24.422], [5.507, 7.157, 23.192], [3.766, 6.81, 25.135], [1.74, 4.249, 18.609], [0.262, 9.247, 25.723], [1.08, 10.184, 16.583], [7.216, 0.994, 20.154], [7.256, 9.25, 25.723], [5.42, 2.959, 16.461], [2.026, 4.635, 23.893], [0.267, 6.806, 25.141], [7.25, 3.784, 22.159], [7.282, 5.622, 23.394], [0.201, 3.715, 22.44], [1.733, 7.726, 17.421], [0.804, 3.914, 14.589], [5.516, 9.73, 23.863], [4.267, 2.825, 14.866], [0.168, 8.912, 22.087], [3.038, 4.669, 20.31], [9.191, 7.716, 21.215], [5.522, 2.643, 22.707], [2.013, 8.061, 25.003], [6.385, 7.94, 16.751], [1.94, 10.171, 20.674], [0.301, 1.193, 22.57], [9.02, 7.154, 23.197], [9.01, 9.725, 23.877], [1.891, 8.067, 21.28], [9.63, 2.973, 13.822], [8.641, 7.153, 19.282], [4.464, 4.409, 19.062], [0.497, 8.456, 19.65], [7.763, 6.987, 13.034], [1.982, 6.287, 14.389], [0.362, 6.239, 18.835], [5.508, 1.796, 13.761], [3.613, 4.824, 10.762], [9.452, 0.449, 16.814], [3.024, 1.61, 15.72], [2.593, 1.146, 12.881], [3.514, 9.435, 11.843], [0.032, 2.923, 19.268], [7.33, 5.099, 19.592], [7.57, 0.092, 18.305], [5.854, 7.138, 19.275], [0.395, 7.784, 15.768], [3.217, 3.975, 13.467], [7.592, 5.126, 17.292], [3.35, 7.774, 13.675], [10.341, 1.058, 14.671], [5.407, 1.791, 20.756], [9.35, 2.496, 17.385], [9.124, 8.738, 16.971], [3.923, 7.192, 17.941], [8.589, 6.651, 14.96], [5.71, 10.219, 11.263], [2.934, 2.952, 11.434], [3.452, 2.911, 17.802]]}, "structure_after_r2SCAN": {"cell_angstrom": [10.5, 10.5, 31.0], "elements": "Si O Si O O O O Si Si Si O Si Si O O O O O Si O O O Si Si O O Si O O Si Si O Si O O O O O Si O O Si O O O O O Si Si O O O O Si Si O O O O O O Si Si O O O O Si O Si O O O Hf Hf O Hf Hf O Hf Hf O O O O O O O O O Hf Hf Hf O O O O O O O Hf Hf Hf Hf O O O O Hf O O O Hf O O Hf O O O O O Hf O O O O O Hf O O O O Hf O Hf Hf Hf Hf O O O O O Hf Tb O O O Tb O Tb O O Tb O O O Tb Tb O O Tb O O Tb O O O O Tb O Tb Tb Tb", "tags": "111110010000110110011101010101100001001110000101001011000001110010111011222111211211211111222111121211121212111112122212112122121112111112111221111111111111111111111111111111", "positions_angstrom": [[6.465, 6.941, 9.867], [0.56, 5.567, 11.102], [0.225, 4.079, 10.509], [0.848, 9.939, 12.054], [7.029, 0.753, 9.631], [4.228, 0.771, 6.224], [3.615, 0.023, 8.578], [0.732, 6.855, 10.142], [8.544, 1.323, 6.34], [1.654, 8.799, 6.844], [7.317, 7.693, 6.321], [6.32, 3.353, 6.376], [7.896, 4.385, 10.914], [6.822, 3.385, 10.279], [10.498, 6.438, 8.765], [7.117, 5.875, 10.954], [9.206, 4.157, 9.934], [3.289, 8.769, 6.675], [4.272, 9.977, 7.193], [5.859, 7.982, 13.738], [8.454, 4.215, 15.171], [4.18, 8.095, 15.617], [1.027, 1.058, 6.055], [6.14, 2.201, 9.448], [3.034, 5.487, 8.241], [4.818, 1.789, 10.277], [7.544, 6.204, 6.963], [10.352, 8.072, 10.61], [8.376, 9.32, 8.204], [2.153, 4.831, 14.51], [6.584, 0.915, 14.165], [3.107, 3.1, 7.35], [0.102, 6.146, 7.185], [7.594, 2.522, 5.791], [7.888, 10.376, 5.924], [9.057, 8.818, 12.683], [9.104, 5.886, 6.656], [1.35, 9.315, 8.385], [2.313, 10.492, 11.744], [9.432, 10.472, 10.402], [8.345, 4.308, 12.42], [2.081, 4.222, 7.885], [1.308, 1.248, 7.66], [0.946, 4.78, 6.878], [2.177, 1.953, 5.277], [0.592, 3.04, 11.656], [8.712, 1.345, 7.984], [5.663, 8.674, 15.264], [7.343, 9.203, 6.924], [6.665, 4.953, 6.383], [7.076, 0.248, 12.778], [1.139, 9.95, 5.797], [5.679, 10.288, 14.968], [3.511, 6.071, 9.69], [8.544, 0.18, 9.108], [5.803, 9.532, 7.316], [6.145, 2.661, 7.854], [0.892, 7.412, 6.535], [7.179, 6.339, 8.542], [7.688, 1.571, 15.178], [1.359, 3.732, 9.299], [9.966, 9.346, 11.511], [2.012, 0.276, 8.772], [4.918, 3.121, 5.539], [2.327, 7.152, 10.086], [10.025, 1.533, 5.695], [2.001, 0.798, 10.291], [8.707, 5.637, 15.934], [4.881, 6.916, 9.549], [3.613, 2.255, 6.05], [6.747, 8.346, 10.593], [10.16, 6.005, 16.542], [2.055, 9.889, 23.652], [9.061, 8.218, 24.782], [0.322, 5.781, 23.174], [3.837, 8.991, 21.483], [9.023, 2.887, 22.57], [1.834, 9.809, 18.309], [9.07, 4.791, 23.679], [7.487, 3.177, 16.816], [5.482, 7.944, 20.946], [7.312, 6.972, 24.91], [3.262, 1.05, 18.567], [7.277, 1.414, 22.345], [5.559, 1.825, 24.356], [0.239, 0.736, 18.707], [8.58, 9.739, 20.368], [3.617, 9.029, 18.863], [3.216, 4.642, 15.756], [0.306, 6.531, 21.204], [3.802, 0.49, 24.189], [7.303, 0.489, 24.2], [5.558, 8.226, 24.775], [5.94, 9.919, 20.24], [3.814, 3.93, 22.045], [1.96, 9.179, 14.212], [9.432, 4.807, 19.437], [3.813, 9.412, 25.492], [9.116, 1.944, 20.588], [9.062, 1.821, 24.372], [10.414, 0.193, 20.659], [1.75, 0.587, 14.72], [4.029, 0.333, 20.362], [3.822, 5.784, 23.172], [4.187, 6.277, 21.221], [2.06, 1.825, 24.354], [7.336, 6.75, 21.286], [2.05, 7.319, 22.975], [7.652, 8.746, 18.14], [3.739, 1.325, 22.313], [2.064, 3.012, 20.49], [7.153, 2.975, 18.778], [2.023, 2.884, 22.543], [5.572, 4.798, 23.669], [2.393, 6.7, 19.63], [0.3, 0.487, 24.199], [5.552, 7.318, 22.97], [3.811, 6.97, 24.913], [1.772, 4.417, 18.407], [0.307, 9.407, 25.5], [1.157, 10.31, 16.438], [7.243, 1.175, 19.96], [7.301, 9.41, 25.501], [5.444, 3.155, 16.363], [2.071, 4.795, 23.671], [0.312, 6.967, 24.919], [7.291, 3.958, 21.925], [7.326, 5.782, 23.172], [0.254, 3.873, 22.195], [1.764, 7.844, 17.234], [0.836, 3.959, 14.553], [5.56, 9.89, 23.64], [4.328, 3.072, 14.764], [0.205, 9.08, 21.887], [3.066, 4.844, 20.125], [9.234, 7.874, 21.018], [5.563, 2.814, 22.501], [2.057, 8.221, 24.781], [6.576, 8.288, 16.504], [1.98, 10.336, 20.492], [0.35, 1.358, 22.349], [9.064, 7.314, 22.974], [9.055, 9.885, 23.655], [1.946, 8.25, 21.093], [9.634, 3.018, 13.774], [8.688, 7.283, 19.103], [4.456, 4.734, 18.801], [0.537, 8.619, 19.471], [7.729, 7.166, 12.905], [1.891, 6.403, 14.199], [0.36, 6.399, 18.647], [5.555, 2.07, 13.606], [3.706, 4.908, 10.736], [9.506, 0.579, 16.668], [3.076, 1.851, 15.59], [2.656, 1.184, 12.781], [3.561, 9.462, 11.729], [0.065, 3.078, 19.072], [7.345, 5.289, 19.423], [7.622, 0.297, 18.11], [5.941, 7.352, 19.039], [0.392, 7.952, 15.597], [3.169, 4.104, 13.336], [7.592, 5.295, 17.126], [3.397, 7.826, 13.575], [10.406, 1.087, 14.508], [5.42, 1.967, 20.54], [9.397, 2.672, 17.182], [9.224, 8.875, 16.885], [3.905, 7.176, 17.822], [8.541, 6.806, 14.81], [5.706, 10.215, 11.278], [2.938, 3.012, 11.376], [3.47, 3.039, 17.683]]}, "notes_on_the_results": {"known_limit": "Where our DFT code holds a lanthanide's 4f shell in the core, it uses pslibrary's PAW files with an added f projector. That projector was set by agreement with VASP, so a repeat in VASP isn't wholly independent. "}, "run_times": ["melt and quench of 2 cells with the learned potential PET-MAD, 64 runs (174 atoms): 2,714 to 5,619 s each on 4 vCPUs (AMD EPYC, Intel Xeon).", "r²SCAN relaxation in our DFT code, 128 runs (174 atoms): 144 to 793 s each on 16 vCPUs (AMD EPYC, Intel Xeon).", "HSE06 single point in our DFT code, 4 runs (174 atoms): 538 to 1,112 s each on 16 vCPUs (AMD EPYC, Intel Xeon)."]}